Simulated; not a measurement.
{"formula": "Ag2HgGeTe2S2", "space_group": "C2", "property": "point defect", "of": {"defect": "N on Te's site"}, "method": {"name": "DD-RSH-CAM supercell at one k-point, with the atoms held where r²SCAN+rVV10 left them after a search in PBEsol, and corrected for its size", "program": "VASP 6.6.1, with our DFT code for the band gap and the permittivities, and pydefect 0.10.1 for the correction", "known_error": "Four deep acceptors' levels were 0.4 to 1.2 eV deeper than measured."}, "notes": ["Those differ slightly, which adds to the error of any difference between the runs, and can by itself fail a check.", "Charges from +1 to −1 were calculated, in a supercell of 48 atoms whose images lie 11.2 Å apart. There, at one mean-value k-point, away from Γ, VASP relaxed nine defect structures with PBEsol, and then, with r²SCAN+rVV10, the best at each charge that the defect held. A relaxation stops, often at its first step in the second functional, once it is predicted to gain under 4 meV more in the first or 8 meV in the second, and that gain is counted. One that runs out of steps may have up to 50 meV left. The size correction (after Kumagai and Oba) uses a static permittivity of 12.4 to 16.5 by axis, from our DFT code's perturbation theory with r²SCAN. That functional gives this crystal a direct gap of only 0.45 eV, so the permittivity is a rough one, from a coarse k-mesh that avoids the points of high symmetry.", "Only the nearest neighbours are listed, so longer bonds may be left out.", "The remaining notes are on the crystal's structure and ground state.", "r²SCAN+rVV10 puts Cu's and Ag's filled d levels too high, so such a compound's gap is typically 0.6 to 1.1 eV too narrow, and can close.", "With spin–orbit coupling a gap in r²SCAN+rVV10 is usually too narrow, so it needn't be nearer the real one than the gap without."], "caution": "Some of these results are doubtful; see the notes after them.", "structure": {"cell": {"a": 13.286, "b": 5.929, "c": 5.912, "beta": 114.69}, "sites": [["Ag", "4c", 0.245, 0, 0.3191], ["Hg", "2a", 0, 0.4226, 0], ["Ge", "2b", 0, 0.9197, 0.5], ["Te", "4c", 0.139, 0.1829, 0.8427], ["S", "4c", 0.1063, 0.7268, 0.3582]], "relaxed_in": "r²SCAN+rVV10", "starting_structure": "a calculated one from the Open Quantum Materials Database"}, "values": {"host_band_gap_eV": 1.01, "stable_charges": [0, -1], "transition_levels": [{"charges": "0/-1", "above_valence_band_eV": null, "below_conduction_band_eV": null}]}, "ground_state": {"method": "r²SCAN+rVV10", "program": "our DFT code", "energy_above_hull_meV_per_atom": 47, "magnetic_order": "none"}, "notes_on_the_results": {"notes": ["VASP then ran DD-RSH-CAM on three of the defect's structures and on the perfect cell, with the atoms held. Those are the states that were stable in r²SCAN or might become so, and the hybrid hasn't tested any other charge. The valence-band top is the perfect cell's highest level, moved by r²SCAN's step from its k-point to the true top, and the gap of 1.0 eV is DD-RSH-CAM's by our DFT code. These values leave out spin–orbit coupling, which narrows the ground state's gap by 0.11 eV. DD-RSH-CAM's share of exact exchange falls from 100% at short range to 10% at long range, which is the inverse of the crystal's electronic permittivity, and is half way between at 0.4 Å.", "A carrier is widely spread in the hybrid. In so small a cell its exchange with itself and the size correction then make its level too deep, so that isn't settled. In our tests such acceptors came out 0.15 to 0.35 eV deeper than measured.", "As the Fermi level rises through the gap, the defect's charge goes from 0 to −1. (0/−1) isn't settled, and came out 0.14 eV above the valence-band top and 0.87 eV below the conduction-band bottom. No positive state was found to be stable in the gap.", "Counting from the valence-band top, the study from r²SCAN+rVV10's energies, in HSE06's gap of 0.9 eV, has (0/−1) at 0.07 eV. That puts (0/−1) 0.79 eV below HSE06's conduction-band bottom.", "At a charge of −1, it has 1 Ge at 1.84 Å, 1 Hg at 2.19 Å and 2 Ag at 2.26 Å, where Te had 1 Ge at 2.61 Å, 1 Hg at 2.78 Å and 2 Ag at 2.79 to 2.84 Å, and lies 0.5 Å off the site, and 2 Ag atoms have moved 0.7 to 0.9 Å towards the defect's site. At a charge of 0, with one unpaired electron, it has 1 Ge at 1.84 Å, 1 Hg at 2.18 Å and 2 Ag at 2.21 to 2.25 Å, where Te had 1 Ge at 2.61 Å, 1 Hg at 2.78 Å and 2 Ag at 2.79 to 2.84 Å, and lies 0.5 Å off the site, and 2 Ag atoms have moved 1.0 Å towards the defect's site.", "In DD-RSH-CAM some of the charge is in a band at a charge of +1, so that state is left out.", "At a charge of −1, DD-RSH-CAM leaves a force of 0.8 eV/Å, net of any in the perfect cell, on an atom, so that state might gain up to some tenths of an eV by relaxing. At a charge of 0 a carrier has a wide orbital, which in so small a cell gains up to 0.16 eV too much by exchange with itself, so it may be bound that much less.", "At a charge of +1 at least one starting structure didn't settle, or rearranged the whole cell, and is left out."]}, "run_times": {"this_property": ["Our DFT code, r²SCAN DFPT permittivity and Born charges with their ground state (8 atoms, 200 k-points, further k-points of its own for the field's response): 2.1 min on 16 vCPUs (Intel Xeon).", "Our DFT code, RPA@r²SCAN dielectric matrix at one q-point with its ground state (8 atoms, 4 k-points, 883 empty bands, 150 eV screening cutoff): 19 s on 16 vCPUs (AMD EPYC).", "Our DFT code, DD-RSH-CAM single point (8 atoms, 75 k-points): 1.8 min on 16 vCPUs (Intel Xeon).", "Our DFT code, DD-RSH-CAM's screened stand-in single point with band energies (8 atoms, 75 k-points, bands at 3 k-points): 2.4 min on 16 vCPUs (Intel Xeon).", "Our DFT code, r²SCAN single point, 2 runs (8 atoms): 6 s (48 k-points) and 11 s (200 k-points) on 4 vCPUs.", "Our DFT code, r²SCAN single point with band energies, 4 runs (8 atoms): from 11 s (120 k-points, bands at 10 k-points) to 35 s (120 k-points, bands at 179 k-points) on 4 vCPUs (Intel Xeon), summing to 83 s.", "Our DFT code, HSE06 single point with band energies (8 atoms, 75 k-points, bands at 3 k-points): 81 s on 16 vCPUs (AMD EPYC).", "Our DFT code, HSE06 single point (8 atoms, 75 k-points): 70 s on 16 vCPUs (AMD EPYC).", "Our DFT code, r²SCAN DFPT permittivity and Born charges with their ground state (8 atoms, 42 k-points): 4.3 min on 4 vCPUs (Intel Xeon 6975P-C).", "Our DFT code, r²SCAN DFPT Γ-point phonons with their ground state (8 atoms, 42 k-points): 33 min on 4 vCPUs (Intel Xeon 6975P-C).", "pydefect, finite-size charge corrections, 10 runs: 2 to 3 s each on 4 vCPUs, summing to 27 s.", "Its runs, timed or not, include those on the perfect crystal, and the semilocal search for the defect's structures."]}}